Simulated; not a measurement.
{"formula": "Sr4V2O4(Se2O5)(SeO3)4", "space_group": "Fdd2", "property": "orbital make-up of the electronic states", "method": {"name": "r²SCAN, with Löwdin's projections of the states", "program": "our DFT code", "known_error": "In our tests on 61 crystals, our DFT code and VASP agreed within 0.05 eV on a centre and 1 point on a share nine times in ten, but another choice of orbitals often changes a share by 10 to 60% of itself, and typically moves a centre by 0.1 eV, or by 0.3 for an early metal's d and 0.7 for a metal's p."}, "notes": ["Our DFT code projects the states on free atoms' orbitals, made orthogonal by Löwdin's method, and our own script averages over energy, so counts and shares are approximate.", "A shell's centre is the mean energy of the middle 80% of its filled states, over all its element's atoms, and its marks are the means around their 10% and 90% points. Its count includes its share of the bonds, so a formally empty shell has one too.", "What a shell has below the lowest energy that is counted, as in the 2s bands of N, O and F, is left out, so its count can be short.", "Energies are from the valence-band top, and states are counted down to −12 eV. A shell may have gaps between its marks, so its centre is a mean and needn't be a level. Weight in a distant band can pull a mark far out, and the centre too.", "The shares of the highest filled and the lowest empty state are means over any states that are degenerate with them. Those within 0.3 eV can differ, since a flatter band nearby can outweigh that state.", "The rest of the states lies in shells that aren't named, such as most elements' outer s, or in no orbital, as between the atoms. Most metals' empty p shells aren't projected on, so their neighbours' counts and shares take in part of that weight.", "The empty d shell of Sr is projected on for the shares, and not for the counts.", "The d shell of Sr is wide enough to take in part of the neighbours' states, so its weight in the filled states can be too high.", "These states are calculated without spin–orbit coupling, which would split Se 4p.", "The remaining notes are on the crystal's structure and ground state.", "In our tests on thirteen oxides of pentavalent V, the gap in r²SCAN was from 13% narrower than the measured one to 30% wider, and more often wider."], "values": {"filled_shells": {"V 3d": {"electrons_per_atom": 2.9, "centre_eV": -3.11, "lower_mark_eV": -5.1, "upper_mark_eV": -1.6}, "Se 4p": {"electrons_per_atom": 2.1, "centre_eV": -4.69, "lower_mark_eV": -6.7, "upper_mark_eV": -1.2}, "O 2p": {"electrons_per_atom": 4.9, "centre_eV": -2.45, "lower_mark_eV": -5.7, "upper_mark_eV": -0.7}}, "shares_within_0.3_eV_of_the_valence_band_top_percent": {"O 2p": 75, "Se 4p": 12, "Sr 4d": 2, "V 3d": 1, "the rest": 11}, "shares_within_0.3_eV_of_the_conduction_band_bottom_percent": {"V 3d": 69, "O 2p": 21, "Se 4p": 6, "Sr 4d": 1, "the rest": 4}, "shares_of_the_highest_filled_state_percent": {"O 2p": 75, "Se 4p": 12, "Sr 4d": 1, "V 3d": 1, "the rest": 11}, "shares_of_the_lowest_empty_state_percent": {"V 3d": 70, "O 2p": 20, "Se 4p": 5, "Sr 4d": 1, "the rest": 4}}, "structure": {"cell": {"a": 12.15, "b": 25.342, "c": 12.896}, "sites": [["Sr", "16b", 0.1076, 0.2142, 0], ["Sr", "16b", 0.1209, 0.3775, 0.9769], ["V", "16b", 0.1072, 0.1303, 0.2554], ["Se", "16b", 0.0992, 0.0617, 0.9579], ["Se", "16b", 0.1082, 0.4497, 0.7235], ["Se", "16b", 0.1233, 0.0235, 0.507], ["O", "8a", 0, 0, 0.44], ["O", "16b", 0.0156, 0.4236, 0.5312], ["O", "16b", 0.0339, 0.4056, 0.7978], ["O", "16b", 0.0388, 0.2131, 0.5551], ["O", "16b", 0.0474, 0.0524, 0.8367], ["O", "16b", 0.0585, 0.165, 0.1596], ["O", "16b", 0.0696, 0.0504, 0.6146], ["O", "16b", 0.0703, 0.1546, 0.3978], ["O", "16b", 0.0768, 0.2166, 0.802], ["O", "16b", 0.0808, 0.3279, 0.46], ["O", "16b", 0.0871, 0.3706, 0.1891]], "relaxed_in": "r²SCAN", "starting_structure": "a measured one from the Crystallography Open Database"}, "ground_state": {"method": "r²SCAN", "program": "our DFT code", "energy_above_hull_meV_per_atom": 0, "magnetic_order": "none"}, "run_times": {"this_property": ["Our DFT code, r²SCAN single point with density of states, 2 runs (66 atoms, 3×3×3 k-mesh, 7×7×7 k-mesh for the density of states): 13 min each on 16 vCPUs (AMD EPYC).", "Of these, the runs added for the analysis of the shells (methods run: r²SCAN) used 3.5 vCPU-hours.", "Of these, the runs added for the analysis of the band edges (methods run: r²SCAN) used 3.4 vCPU-hours.", "A calculation may also rest on runs that weren't added for it."]}}